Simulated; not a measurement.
{"formula": "CaPtGa", "space_group": "P6_3/mmc", "property": "Bader charges", "method": {"name": "r²SCAN, with Bader's analysis of the density", "program": "our DFT code", "known_error": "In our tests on over 100 crystals, our DFT code's and VASP's mean charges of an element differed by 0.01 e in the median, and by about 0.3 e at most, in perchlorates, where our DFT code's match a calculation with all the electrons."}, "notes": ["A Bader charge is not an oxidation state: in a salt it's usually smaller, and in an alloy it also counts how the atoms share the space.", "Our own script averages the atoms' charges, and gives any maximum of the density on a bond between two like atoms of a non-metal or metalloid to those atoms.", "Electrons between the atoms, as in an electride, count as an atom's unless the density has a maximum there.", "The values leave out spin–orbit coupling."], "values": {"mean_charges_e": {"Ca": 1.42, "Pt": -1.57, "Ga": 0.15}, "mean_basin_volumes_Å3": {"Ca": 13.4, "Pt": 31.0, "Ga": 18.8}}, "structure": {"cell": {"a": 4.328, "c": 7.784}, "sites": [["Ca", "2a", 0, 0, 0], ["Pt", "2c", "1/3", "2/3", 0.25], ["Ga", "2d", "1/3", "2/3", 0.75]], "relaxed_in": "r²SCAN", "starting_structure": "a calculated one from the Open Quantum Materials Database"}, "ground_state": {"method": "r²SCAN", "program": "our DFT code", "energy_above_hull_meV_per_atom": 59, "magnetic_order": "none"}, "notes_on_the_results": {"notes": ["The remaining notes are on the crystal's structure and ground state.", "The crystal lies 59 meV per atom above another structure of this formula, a measured one (COD 1527281) in space group Pnma."]}, "run_times": {"this_property": ["Our DFT code, r²SCAN single point with Bader charges (6 atoms, 1,008 k-points): 22 s on 4 vCPUs (Intel Xeon)."]}}